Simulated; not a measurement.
{"series": "Knocking Hf, kicked with any ligands of its own, off aminated monoclinic HfO₂(001), with 3.8 bridging NH₂ and 3.8 bridging OH per nm², along the normal, after a modification (8 in the cell, or 7.6 per nm²)", "what_changes": "the modifier, and with it the site", "about": "These values are gathered from the members' own records, and the series may have further members that aren't given here. A pair of members is compared in the methods that have both. The methods disagree on it if two put it in opposite orders, each by more than any stated margin, and it's otherwise too close to tell if one is within that margin. Signs are counted likewise. A percentage is null where the mean size is within the margin. Agreement between methods doesn't show that they're right.", "quantities": [{"quantity": "the frozen removal energy, in eV", "methods_and_checks": ["In VASP, on few k-points. The energy to take the kicked atoms far away with every atom frozen, theirs and the slab's, as single points on the r²SCAN structure. The slab and the free atoms are each neutral, and each the lowest that a few starting spins led to. The other methods start from r²SCAN's electronic states, and only rVV10 has long-range dispersion. Nothing relaxes, so it's more than a desorption energy. It can't be measured."], "members": [{"member": "added HCl: HfCl(NH₃) from atom 70, with 5 bonds to O", "note": "Its own record lists doubts.", "r²SCAN": 21.7, "r²SCAN+rVV10": 22.4, "PBEsol": 21.53, "RPBE": 18.56, "HSE06": 21.66}, {"member": "added HF: HfF from atom 71, with 6 bonds to F and O", "note": "Its own record lists doubts.", "r²SCAN": 20.73, "r²SCAN+rVV10": 21.15, "PBEsol": 20.34, "RPBE": 17.96, "HSE06": 20.77}], "agreement": {"margin": 0.1, "all methods": {"on_each_member's_sign": {"agree": 2, "disagree": 0}, "on_each_pair's_order": {"agree": 1, "disagree": 0}}, "r²SCAN+rVV10 against r²SCAN": {"on_each_member's_sign": {"agree": 2, "disagree": 0}, "on_each_pair's_order": {"agree": 1, "disagree": 0}, "mean_difference": 0.56, "mean_absolute_difference_as_percent_of_the_mean_size": 2.6, "mean_absolute_difference_in_changes_between_members_as_percent_of_their_mean_size": 28.9}, "PBEsol against r²SCAN": {"on_each_member's_sign": {"agree": 2, "disagree": 0}, "on_each_pair's_order": {"agree": 1, "disagree": 0}, "mean_difference": -0.28, "mean_absolute_difference_as_percent_of_the_mean_size": 1.3, "mean_absolute_difference_in_changes_between_members_as_percent_of_their_mean_size": 22.7}, "RPBE against r²SCAN": {"on_each_member's_sign": {"agree": 2, "disagree": 0}, "on_each_pair's_order": {"agree": 1, "disagree": 0}, "mean_difference": -2.96, "mean_absolute_difference_as_percent_of_the_mean_size": 13.9, "mean_absolute_difference_in_changes_between_members_as_percent_of_their_mean_size": 38.1}, "HSE06 against r²SCAN": {"on_each_member's_sign": {"agree": 2, "disagree": 0}, "on_each_pair's_order": {"agree": 1, "disagree": 0}, "mean_difference": 0.0, "mean_absolute_difference_as_percent_of_the_mean_size": 0.2, "mean_absolute_difference_in_changes_between_members_as_percent_of_their_mean_size": 8.2}}}]}